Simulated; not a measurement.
{"formula": "LaYAgAl", "space_group": "F-43m", "property": "Bader charges", "method": {"name": "r²SCAN, with Bader's analysis of the density", "program": "our DFT code", "known_error": "In our tests on over 100 crystals, our DFT code's and VASP's mean charges of an element differed by 0.01 e in the median, and by about 0.3 e at most, in perchlorates, where our DFT code's match a calculation with all the electrons."}, "notes": ["A Bader charge is not an oxidation state: in a salt it's usually smaller, and in an alloy it also counts how the atoms share the space.", "Our own script averages the atoms' charges, and gives any maximum of the density on a bond between two like atoms of a non-metal or metalloid to those atoms.", "Electrons between the atoms, as in an electride, count as an atom's unless the density has a maximum there."], "structure": {"cell": {"a": 7.494}, "sites": [["La", "4a", 0, 0, 0], ["Y", "4b", 0.5, 0.5, 0.5], ["Ag", "4c", 0.25, 0.25, 0.25], ["Al", "4d", 0.75, 0.75, 0.75]], "relaxed_in": "r²SCAN", "starting_structure": "a calculated one from the Alexandria database"}, "values": {"mean_charges_e": {"La": 1.22, "Y": 1.52, "Ag": -1.21, "Al": -1.54}, "mean_basin_volumes_Å3": {"La": 24.5, "Y": 18.6, "Ag": 29.3, "Al": 32.8}}, "ground_state": {"method": "r²SCAN", "program": "our DFT code", "energy_above_hull_meV_per_atom": 64, "magnetic_order": "none"}, "run_times": {"this_property": ["Our DFT code, r²SCAN single point with Bader charges (4 atoms, 2,000 k-points): 14 s on 4 vCPUs (Intel Xeon)."]}}